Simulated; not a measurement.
{"formula": "CrMn3P4", "space_group": "Pm", "property": "relaxed structure and formation energy", "method": {"name": "r²SCAN", "program": "dft", "known_error": "On magnetic metals in our tests, it missed measured formation enthalpies by 0.08 eV per atom and volumes by 2% on average. Its competing phases and elements may have used any of our builds. Put on one zero, their energies agreed within 0.13 meV per atom in nine of ten, but about one magnetic run in fifty ended in another state."}, "notes": ["A learned potential took the relaxation's first steps, and DFT finished it. No distortion of lower symmetry was looked for, except any that an order of spins or orbitals brings, so the crystal may be unstable against one.", "The hull is built from a list of measured and predicted phases of these elements, in the same method. Most of those were relaxed by a learned potential and then loosely by DFT, which in a few left the potential's cell as it was.", "In our tests the cohesive energies of 22 transition metals missed by 0.4 eV per atom on average, and a compound carries its elements' errors in proportion.", "The states at the Fermi level are averaged over about 0.1 eV.", "A label such as Mn1 counts that element's sites, in the structure's order.", "Our list of phases has no other structure of this formula, so none was compared.", "r²SCAN puts the magnetic metals Cr, Fe and Co too low in energy beside many of their compounds, so one that has been made can seem unstable, most of all where that element is among its competing phases. In our tests, the formation energies of CoSb, Co₂P, Zr₂Co, HfCo₂, FeGe, FeSi and Cr₃Si lay about 0.1 to 0.2 eV per atom above measured ones, but those of Pt's alloys with Cr or Fe (CrPt₃, FePt, FePt₃ and Fe₃Pt) lay about as far below.", "r²SCAN can give a metal moments that are too large, or that the real one lacks, and can choose the wrong order."], "values": {"formation_energy_eV_per_atom": -0.548, "energy_above_hull_meV_per_atom": 13, "cohesive_energy_eV_per_atom": 3.89, "band_gap_eV": 0.0, "states_at_fermi_level_per_eV_per_atom": 0.46, "unenhanced_sommerfeld_coefficient_mJ_per_K2_per_mol_of_atoms": 1.08, "density_g_per_cm3": 5.11, "volume_Å3_per_atom": 13.85, "magnetic_order": "antiferromagnetic", "kind_of_order_is_decided_in_this_method": true, "net_moment_μB_per_formula_unit": 0.0, "dimensions_of_bonding": 3, "is_polar": true, "nearest_neighbours_Å": {"Mn–P": 2.34, "Cr–P": 2.39}, "neighbours": {"Cr": "6 P at 2.39 to 2.46 Å and 2 Mn at 2.71 and 2.76 Å [CrP₆ octahedron, angles 78 to 99°]", "Mn1": "6 P at 2.38 to 2.43 Å and 2 Cr at 2.71 and 2.76 Å [MnP₆ octahedron, angles 79 to 97°]", "Mn2 and Mn3": "6 P at 2.34 to 2.48 Å and 2 Mn at 2.73 to 2.77 Å [MnP₆ octahedron, angles 77 to 100°]", "P1 and P2": "5 Mn at 2.38 to 2.43 Å and 1 Cr at 2.39 to 2.46 Å", "P3 and P4": "4 Mn at 2.34 to 2.48 Å and 2 Cr at 2.41 to 2.42 Å"}, "shortest_distances_of_other_pairs_Å": {"Cr–Cr": 3.41}, "lowest_mixture_of_other_formulas": [{"formula": "MnP", "space_group": "Pnma", "share_of_atoms": 0.75, "formation_energy_eV_per_atom": -0.558, "structure_is_from": "the Materials Project"}, {"formula": "CrP", "space_group": "Pnma", "share_of_atoms": 0.25, "formation_energy_eV_per_atom": -0.571, "structure_is_from": "the Materials Project"}], "energy_above_that_mixture_meV_per_atom": 13}, "structure": {"cell": {"a": 5.43, "b": 3.406, "c": 5.99, "beta": 89.63}, "sites": [["Cr", "1a", 0, 0, 0], ["Mn", "1a", 0.5048, 0, 0.0567], ["Mn", "1b", 0.4915, 0.5, 0.4963], ["Mn", "1b", 0.9946, 0.5, 0.5671], ["P", "1a", 0.2182, 0, 0.3584], ["P", "1a", 0.7132, 0, 0.6989], ["P", "1b", 0.2808, 0.5, 0.864], ["P", "1b", 0.779, 0.5, 0.2032]], "relaxed_in": "r²SCAN", "before_relaxation": {"source": "a calculated one from the Materials Project", "space_group": "Pm", "cell": {"a": 5.23, "b": 3.171, "c": 5.885, "beta": 90.25}, "sites": [["Cr", "1a", 0, 0, 0], ["Mn", "1a", 0.5001, 0, 0.1089], ["Mn", "1b", 0.4932, 0.5, 0.5009], ["Mn", "1b", 0.994, 0.5, 0.6064], ["P", "1a", 0.1849, 0, 0.3742], ["P", "1a", 0.6852, 0, 0.7324], ["P", "1b", 0.3069, 0.5, 0.8753], ["P", "1b", 0.8061, 0.5, 0.2343]]}}, "notes_on_the_results": {"notes": ["Through its 6 P, Cr shares faces with 2 Mn, edges with 2 Cr and 4 Mn, and corners with 12 Mn. Through its 6 P, Mn1 shares faces with 2 Cr, edges with 6 Mn, and corners with 4 Cr and 8 Mn (Mn–P–Mn 126 to 135°). Through its 6 P, Mn2 shares faces with 2 Mn, edges with 6 Mn, and corners with 8 Cr and 4 Mn (Mn–P–Mn 129 to 130°). Through its 6 P, Mn3 shares faces with 2 Mn, edges with 4 Cr and 2 Mn, and corners with 12 Mn (Mn–P–Mn 126 to 135°).", "The formation energy is relative to antiferromagnetic bcc Cr, antiferromagnetic δ-Mn (lower in r²SCAN than its usual form) and black P (measured enthalpies usually start from red P or else from white P, which lies higher)."]}, "run_times": {"relaxation_and_ground_state": ["r²SCAN single point, 38 runs: from 12 s (8 atoms, 320 k-points, light settings) to 60 s (8 atoms, 320 k-points, spin-polarised, light settings) on 4 vCPUs, summing to 16 min.", "r²SCAN single point, 34 runs (spin-polarised): from 10 s (16 atoms, 180 k-points, light settings) to 30 s (16 atoms, 168 k-points, light settings) on 16 vCPUs (AMD EPYC), summing to 8.7 min.", "r²SCAN relaxation (8 atoms, 400 k-points, spin-polarised, 6 steps): 4 s on one H100 GPU.", "r²SCAN relaxation, 20 runs (spin-polarised): from 14 s (8 atoms, 336 k-points, 3 steps) to 79 s (16 atoms, 192 k-points, 15 steps) on 16 vCPUs (AMD EPYC), summing to 13 min.", "r²SCAN single point with band energies (16 atoms, 400 k-points, bands at 289 k-points, spin-polarised): 50 s on 16 vCPUs (AMD EPYC).", "Together these used 7.0 vCPU-hours and 4 s of an H100."]}}